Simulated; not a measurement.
{"material": "amorphous SiO₂/largely crystalline HfO₂ with an oxide layer of 50% La and 50% Th", "family": "dipole layers between amorphous silica and largely crystalline hafnia", "design": {"dopant": "Th", "codopant": "La", "share": 50}, "added_cations_1e14_per_cm2": {"La": 3.63, "Th": 3.63}, "method": "Learned potentials made this structure. NEP89 quenched the two films, and PET-MAD relaxed them, and then, with every mass set to 25 u, melted the middle of the stack at 5000 K, held it at 3200 K for 4.5 ps, cooled it to 1400 K in 9 ps and then to 100 K, and relaxed it. r²SCAN at 500 eV (PAW, Γ point, dipole correction) then relaxed it for up to 12 steps, towards 0.12 eV/Å. Atoms tagged 0 stayed where the potentials put them, and those tagged 2 moved as one body. The undoped stacks' and crystalline oxides' values were calculated beforehand in the DFT code, with the same PAW files. A threshold shift is the vacuum step of a blank, which is the same stack with a layer of HfO₂, less this stack's.", "check_against_measurements": "This method missed its check: for six elements, differences between mean shifts were 0.32 V off, where 0.25 was allowed and predicting no change gives 0.44. That supports a large change's direction, and not its size. The other quantities are unchecked. No measured shift was compared for Th.", "limits": "There is no silicon channel, gate metal or fixed charge, and the layer was put at the interface by hand. The potentials have no explicit long-range electrostatics. PET-MAD's energies favour large dipoles more than r²SCAN's do, so it probably exaggerates differences between layers. The slab's free faces can set its gap. The melt's height is fixed by an assumed volume for each oxide, which the added thickness mostly repeats.", "note": "This is one small glass. Its step scatters from glass to glass by 0.6 to 1.2 V, depending on the layer, so only the mean of many is a prediction. A state's shares are as the DFT code divides it among the atoms, and another division would give other shares.", "zero_of_the_shifts": "The blank only adds HfO₂ to HfO₂, which should shift nothing, yet its vacuum step lies 0.26 ± 0.05 V from that of the stack with no layer, for an unknown cause. So the zero of these shifts is unsure by about that much, and those from the blank were mostly more negative than the measured ones.", "threshold_shift_of_all_cells_V": {"mean": -0.472, "standard_error": 0.069, "cells": 128, "mean_from_the_stack_with_no_layer": -0.207}, "r2SCAN": {"vacuum_step_hafnia_less_silica_eV": -0.765, "slab_gap_eV": 4.156, "highest_filled_state_shares": {"O": 0.94, "Si": 0.0, "Hf": 0.05, "La": 0.0, "Th": 0.0}, "lowest_empty_state_shares": {"O": 0.47, "Si": 0.03, "Hf": 0.35, "La": 0.1, "Th": 0.06}, "threshold_shift_V": -0.794, "largest_force_left_eV_per_angstrom": 0.097, "dopants": {"La": {"effective_coordination_number": 5.56, "oxygen_bond_angstrom": 2.462, "share_of_its_oxygens_on_Si": 0.53, "share_of_its_oxygens_on_Hf": 0.42}, "Th": {"effective_coordination_number": 6.3, "oxygen_bond_angstrom": 2.399, "share_of_its_oxygens_on_Si": 0.33, "share_of_its_oxygens_on_Hf": 0.71}}, "Si_O_Si_bridges": 41, "oxygens_on_one_Si": 14, "O_O_bonds": 0}, "structure_from_the_learned_potentials": {"cell_angstrom": [10.5, 10.5, 30.0], "elements": "O O Si O O O O Si Si O O Si O O O Si O O Si Si Si O O Si O O O Si O O Si Si O O O O O Si Si O O O Si Si O O Si O O Si O O O O O O O O O Si O Si Si O O O O Si Si O O Si O Hf O Hf O Hf Hf O O Hf Hf O O O O Hf O O O O O O O Hf O Hf O Hf O Hf O O Hf O O Hf O O O Hf O Hf O O O O O Hf O O O Hf O O O O Hf Hf O Hf Hf Hf O O O Hf O O O O O Hf O O La Th O La O Th La Th O O O O O Th O O O O O La", "tags": "0111010001010011100100100000110011000100101011101110101000011010111101111122111211212222112221121111121221112222222211111211121212211212222112221111111111111111111111", "positions_angstrom": [[2.293, 9.936, 7.351], [6.067, 3.324, 12.234], [3.37, 7.074, 11.336], [2.764, 5.684, 10.788], [10.026, 10.475, 7.556], [9.683, 8.721, 11.293], [7.614, 9.796, 6.248], [3.198, 8.731, 6.757], [0.568, 2.601, 8.824], [5.334, 2.096, 18.466], [9.346, 1.275, 5.46], [0.425, 2.542, 13.963], [1.461, 1.271, 8.832], [9.196, 4.045, 5.591], [3.849, 7.336, 12.86], [6.198, 6.742, 9.882], [7.36, 9.015, 12.317], [6.15, 9.936, 8.403], [1.002, 10.329, 8.251], [4.434, 3.438, 12.381], [3.392, 6.002, 7.633], [3.493, 7.612, 7.91], [7.208, 5.073, 13.72], [0.441, 7.893, 5.957], [5.853, 1.203, 6.442], [0.282, 7.858, 7.598], [1.754, 5.787, 7.7], [6.083, 5.442, 6.899], [7.408, 7.832, 9.952], [5.301, 0.36, 10.847], [0.398, 6.431, 8.409], [9.341, 2.633, 6.38], [6.502, 5.628, 11.031], [3.739, 3.273, 10.922], [2.081, 8.043, 5.685], [0.166, 2.857, 7.282], [4.703, 9.292, 6.275], [2.972, 4.315, 9.932], [6.062, 10.117, 6.787], [10.09, 9.16, 5.375], [3.986, 4.789, 13.083], [6.029, 2.026, 8.902], [3.348, 2.852, 14.922], [9.2, 10.286, 6.151], [0.885, 9.44, 9.563], [1.544, 3.762, 9.436], [0.614, 8.262, 10.571], [9.614, 5.577, 7.813], [8.48, 4.017, 11.586], [7.107, 4.64, 12.163], [9.874, 2.476, 9.962], [6.267, 6.156, 8.342], [3.909, 4.212, 15.659], [4.55, 5.86, 6.432], [6.66, 8.223, 17.416], [10.116, 6.56, 5.445], [7.469, 5.895, 6.125], [5.995, 3.833, 6.902], [8.076, 2.392, 7.36], [6.305, 0.522, 9.618], [6.785, 0.399, 17.036], [9.087, 5.544, 6.236], [9.458, 2.704, 11.536], [3.85, 4.76, 8.603], [2.054, 8.103, 11.318], [0.702, 0.931, 13.985], [4.737, 7.396, 10.408], [6.769, 1.923, 17.697], [6.465, 2.39, 7.385], [5.071, 7.203, 15.421], [0.304, 6.78, 9.957], [8.034, 9.025, 10.861], [4.812, 9.997, 18.889], [6.296, 8.55, 19.411], [4.742, 0.556, 22.615], [8.234, 1.818, 24.194], [10.201, 8.375, 17.478], [1.082, 5.587, 20.364], [4.926, 0.938, 20.425], [6.48, 2.969, 24.623], [6.627, 1.8, 20.767], [8.369, 9.434, 16.968], [9.98, 4.404, 23.092], [8.151, 1.889, 18.584], [4.741, 5.806, 22.61], [9.987, 0.527, 24.568], [1.23, 0.561, 22.611], [4.736, 7.065, 24.191], [1.22, 10.104, 19.035], [6.439, 9.822, 20.949], [9.989, 8.219, 24.621], [8.237, 8.534, 22.808], [4.738, 8.533, 22.803], [2.903, 9.138, 17.205], [1.082, 2.098, 17.304], [4.734, 1.818, 24.194], [1.152, 4.562, 18.628], [8.226, 5.362, 20.381], [3.03, 9.987, 20.957], [3.654, 6.115, 14.58], [7.11, 3.024, 16.519], [1.231, 1.818, 24.193], [8.359, 4.825, 18.497], [1.23, 3.285, 22.801], [1.233, 7.069, 24.188], [3.023, 1.93, 20.005], [10.087, 1.852, 20.32], [4.87, 5.659, 20.387], [6.49, 0.528, 24.566], [4.733, 3.28, 22.799], [2.983, 5.776, 24.553], [9.986, 9.656, 23.095], [8.229, 5.811, 22.611], [2.982, 4.399, 23.089], [8.231, 3.284, 22.803], [1.225, 5.809, 22.608], [7.817, 10.479, 10.142], [9.542, 5.519, 16.118], [4.443, 7.564, 19.716], [10.285, 8.576, 19.524], [9.704, 6.842, 20.2], [2.984, 8.216, 24.619], [4.54, 4.881, 18.617], [2.998, 8.916, 19.218], [6.442, 4.51, 20.983], [6.484, 5.776, 24.567], [8.355, 9.538, 19.082], [6.484, 8.218, 24.625], [0.13, 7.177, 15.879], [6.489, 9.651, 23.097], [8.242, 0.56, 22.612], [1.289, 0.922, 20.557], [8.341, 0.846, 20.442], [6.482, 4.403, 23.094], [9.405, 0.207, 15.923], [9.981, 2.97, 24.621], [2.984, 0.527, 24.562], [8.235, 7.066, 24.195], [2.983, 2.968, 24.619], [6.375, 0.038, 14.418], [10.032, 9.884, 21.022], [1.236, 8.536, 22.797], [9.98, 5.777, 24.563], [2.987, 9.652, 23.094], [8.525, 8.016, 15.459], [10.001, 4.48, 21.0], [7.324, 2.217, 14.31], [1.483, 0.075, 15.963], [1.802, 3.202, 14.556], [7.22, 6.039, 15.991], [0.54, 8.758, 14.727], [4.945, 9.554, 16.183], [5.025, 9.68, 12.711], [9.776, 3.466, 17.403], [0.287, 3.075, 12.425], [6.809, 6.822, 20.124], [3.483, 9.892, 14.653], [2.965, 4.895, 20.888], [1.604, 7.49, 19.674], [3.175, 3.296, 18.073], [3.45, 1.709, 16.083], [4.142, 2.303, 13.559], [8.735, 1.529, 12.425], [1.918, 6.421, 15.443], [9.657, 2.901, 14.929], [9.251, 9.811, 13.675]]}, "structure_after_r2SCAN": {"cell_angstrom": [10.5, 10.5, 30.0], "elements": "O O Si O O O O Si Si O O Si O O O Si O O Si Si Si O O Si O O O Si O O Si Si O O O O O Si Si O O O Si Si O O Si O O Si O O O O O O O O O Si O Si Si O O O O Si Si O O Si O Hf O Hf O Hf Hf O O Hf Hf O O O O Hf O O O O O O O Hf O Hf O Hf O Hf O O Hf O O Hf O O O Hf O Hf O O O O O Hf O O O Hf O O O O Hf Hf O Hf Hf Hf O O O Hf O O O O O Hf O O La Th O La O Th La Th O O O O O Th O O O O O La", "tags": "0111010001010011100100100000110011000100101011101110101000011010111101111122111211212222112221121111121221112222222211111211121212211212222112221111111111111111111111", "positions_angstrom": [[2.293, 9.936, 7.351], [6.227, 3.305, 12.012], [3.416, 7.054, 11.298], [2.78, 5.669, 10.781], [10.026, 10.475, 7.556], [9.722, 8.724, 11.218], [7.614, 9.796, 6.248], [3.198, 8.731, 6.757], [0.568, 2.601, 8.824], [5.68, 2.053, 18.292], [9.346, 1.275, 5.46], [0.665, 2.535, 13.831], [1.461, 1.271, 8.832], [9.196, 4.045, 5.591], [3.91, 7.349, 12.803], [6.255, 6.766, 9.863], [7.437, 9.001, 12.267], [6.15, 9.936, 8.403], [1.002, 10.329, 8.251], [4.607, 3.442, 12.241], [3.392, 6.002, 7.633], [3.493, 7.612, 7.91], [7.285, 4.972, 13.677], [0.441, 7.893, 5.957], [5.853, 1.203, 6.442], [0.282, 7.858, 7.598], [1.754, 5.787, 7.7], [6.083, 5.442, 6.899], [7.446, 7.876, 9.865], [5.321, 0.393, 10.816], [0.398, 6.431, 8.409], [9.341, 2.633, 6.38], [6.638, 5.696, 11.02], [3.788, 3.249, 10.855], [2.081, 8.043, 5.685], [0.166, 2.857, 7.282], [4.703, 9.292, 6.275], [2.978, 4.301, 9.923], [6.062, 10.117, 6.787], [10.09, 9.16, 5.375], [4.256, 4.829, 12.923], [6.029, 2.026, 8.902], [3.581, 2.858, 14.791], [9.2, 10.286, 6.151], [0.935, 9.425, 9.546], [1.545, 3.759, 9.432], [0.662, 8.243, 10.544], [9.614, 5.577, 7.813], [8.643, 4.083, 11.567], [7.224, 4.644, 12.095], [9.862, 2.474, 9.916], [6.267, 6.156, 8.342], [4.162, 4.213, 15.511], [4.55, 5.86, 6.432], [7.012, 8.194, 17.246], [10.116, 6.56, 5.445], [7.469, 5.895, 6.125], [5.995, 3.833, 6.902], [8.076, 2.392, 7.36], [6.33, 0.534, 9.603], [7.143, 0.4, 16.847], [9.087, 5.544, 6.236], [9.574, 2.745, 11.5], [3.85, 4.76, 8.603], [2.102, 8.079, 11.272], [0.974, 0.937, 13.83], [4.78, 7.375, 10.369], [7.114, 1.916, 17.522], [6.465, 2.39, 7.385], [5.371, 7.193, 15.268], [0.319, 6.76, 9.955], [8.072, 9.041, 10.807], [5.2, 9.952, 18.678], [6.668, 8.509, 19.234], [5.171, 0.53, 22.372], [8.663, 1.792, 23.951], [10.566, 8.351, 17.242], [1.489, 5.564, 20.127], [5.311, 0.909, 20.198], [6.909, 2.943, 24.38], [7.021, 1.758, 20.542], [8.712, 9.405, 16.798], [10.409, 4.378, 22.849], [8.52, 1.89, 18.366], [5.17, 5.78, 22.367], [10.416, 0.502, 24.325], [1.66, 0.536, 22.368], [5.165, 7.04, 23.948], [1.614, 10.059, 18.794], [6.871, 9.801, 20.729], [10.419, 8.193, 24.378], [8.666, 8.508, 22.565], [5.168, 8.507, 22.56], [3.268, 9.09, 17.024], [1.412, 2.045, 17.165], [5.164, 1.792, 23.951], [1.548, 4.551, 18.384], [8.636, 5.334, 20.141], [3.433, 9.96, 20.73], [3.933, 6.101, 14.483], [7.362, 3.047, 16.36], [1.661, 1.793, 23.95], [8.698, 4.829, 18.249], [1.66, 3.26, 22.559], [1.662, 7.043, 23.945], [3.401, 1.907, 19.809], [10.477, 1.824, 20.096], [5.298, 5.618, 20.144], [6.92, 0.502, 24.323], [5.163, 3.254, 22.556], [3.412, 5.75, 24.31], [10.416, 9.63, 22.852], [8.659, 5.786, 22.368], [3.412, 4.373, 22.846], [8.66, 3.259, 22.561], [1.654, 5.783, 22.365], [7.85, 10.504, 10.102], [9.823, 5.498, 15.894], [4.84, 7.524, 19.525], [10.683, 8.544, 19.288], [10.112, 6.801, 19.94], [3.413, 8.19, 24.376], [4.998, 4.861, 18.368], [3.387, 8.863, 19.016], [6.864, 4.464, 20.747], [6.914, 5.75, 24.324], [8.755, 9.516, 18.881], [6.913, 8.192, 24.382], [0.384, 7.164, 15.626], [6.919, 9.626, 22.854], [8.671, 0.535, 22.37], [1.667, 0.88, 20.312], [8.733, 0.818, 20.217], [6.912, 4.377, 22.851], [9.732, 0.192, 15.772], [10.411, 2.944, 24.378], [3.413, 0.501, 24.319], [8.665, 7.04, 23.952], [3.412, 2.942, 24.376], [6.5, 0.08, 14.289], [10.46, 9.852, 20.788], [1.665, 8.51, 22.554], [10.41, 5.752, 24.32], [3.416, 9.626, 22.851], [8.818, 8.018, 15.272], [10.416, 4.452, 20.754], [7.434, 2.223, 14.176], [1.782, 0.017, 15.805], [2.04, 3.225, 14.412], [7.508, 5.961, 15.933], [0.818, 8.749, 14.482], [5.281, 9.525, 16.04], [5.086, 9.647, 12.628], [10.147, 3.425, 17.187], [0.46, 3.087, 12.304], [7.211, 6.786, 19.928], [3.703, 9.91, 14.554], [3.384, 4.842, 20.623], [1.995, 7.459, 19.465], [3.535, 3.293, 17.921], [3.729, 1.73, 15.947], [4.356, 2.316, 13.428], [8.882, 1.547, 12.365], [2.193, 6.423, 15.308], [9.91, 2.88, 14.808], [9.494, 9.825, 13.544]]}, "run_times": ["melt and quench of 2 cells with the learned potential PET-MAD, 64 runs (166 atoms): 2,621 to 6,286 s each on 4 vCPUs (AMD EPYC, Intel Xeon).", "r²SCAN relaxation, 128 runs (166 atoms): 142 to 2,035 s each on 16 vCPUs (AMD EPYC, Intel Xeon).", "HSE06 single point, 4 runs (166 atoms): 445 to 639 s each on 16 vCPUs (AMD EPYC)."]}